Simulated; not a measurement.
{"formula": "Nb12PtAl3", "space_group": "Pmmm", "property": "plasma frequency and Fermi velocity", "method": {"name": "r²SCAN", "program": "The DFT code and BoltzTraP2 26.3.1", "known_error": "In our tests on 28 metals, its plasma frequencies missed the measured ones by 13% in the median and were mostly too high, most of all in the magnets Fe and FeSn, at 1.7 and 2.6 times the measured."}, "notes": ["BoltzTraP2 interpolated the bands from 6156 irreducible k-points. The sums over the Fermi surface are at 300 K, without spin–orbit coupling. The plasma frequency is Drude's, unscreened. All electrons are taken to have one mean free path λ, which isn't calculated. Correlations that make electrons heavier are left out."], "values": {"plasma_frequency_eV": 2.86, "rms_fermi_velocity_1e5_m_per_s": 2.18, "resistivity_times_mean_free_path_1e-16_ohm_m2": 14.4, "lowest_plasma_frequency_eV": 2.51, "highest_plasma_frequency_eV": 3.06, "resistivity_times_mean_free_path_along_best_axis_1e-16_ohm_m2": 13.0, "resistivity_times_mean_free_path_along_worst_axis_1e-16_ohm_m2": 18.3}, "structure": {"cell": {"a": 5.163, "b": 5.182, "c": 10.387}, "sites": [["Nb", "2m", 0, 0.2523, 0], ["Nb", "2n", 0, 0.2444, 0.5], ["Nb", "2s", 0.5, 0, 0.1199], ["Nb", "2s", 0.5, 0, 0.3709], ["Nb", "4x", 0.2495, 0.5, 0.249], ["Pt", "1f", 0.5, 0.5, 0], ["Al", "1h", 0.5, 0.5, 0.5], ["Al", "2q", 0, 0, 0.2516]], "relaxed_in": "r²SCAN", "starting_structure": "a calculated one from the Alexandria database"}, "ground_state": {"method": "r²SCAN", "program": "dft", "energy_above_hull_meV_per_atom": 16, "magnetic_order": "none"}, "notes_on_the_results": {"notes": ["The plasma frequency is 3.06 eV along a, 3.00 along b and 2.51 along c, with a root mean square of 2.86. On their own k-mesh, these sums have 1.15 states per eV and atom at the Fermi level.", "The resistivity times λ is 13.0 × 10⁻¹⁶ Ω m² along b, 13.0 along a and 18.3 along c, with a harmonic mean of 14.4."]}, "run_times": {"this_property": ["r²SCAN single point with band energies, 19 runs (16 atoms, 180 k-points): from 15 s (bands at 150 k-points) to 44 s (bands at 879 k-points) on 16 vCPUs (AMD EPYC), summing to 10 min.", "BoltzTraP2, band interpolation and Boltzmann transport, 5 runs (16 atoms): from 4 s (12 bands, 64 irreducible k-points) to 35 s (13 bands, 2,347 irreducible k-points) on 4 vCPUs (AMD EPYC), summing to 54 s.", "BoltzTraP2, band interpolation and Boltzmann transport (16 atoms, 13 bands, 6,156 irreducible k-points): 2.9 min on 32 vCPUs (AMD EPYC).", "Together these used 4.4 vCPU-hours."]}}